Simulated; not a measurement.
{"formula": "HoNiIn", "space_group": "P-62m", "property": "orbital make-up of the electronic states", "method": {"name": "r²SCAN, with Löwdin's projections of the states", "program": "our DFT code", "known_error": "In our tests on 61 crystals, our DFT code and VASP agreed within 0.05 eV on a centre and 1 point on a share nine times in ten, but another choice of orbitals often changes a share by 10 to 60% of itself, and typically moves a centre by 0.1 eV, or by 0.3 for an early metal's d and 0.7 for a metal's p."}, "notes": ["Our DFT code projects the states on free atoms' orbitals, made orthogonal by Löwdin's method, and our own script averages over energy, so counts and shares are approximate.", "A shell's centre is the mean energy of the middle 80% of its filled states, over all its element's atoms, and its marks are the means around their 10% and 90% points. Its count includes its share of the bonds, so a formally empty shell has one too.", "Energies are from the Fermi level, and states are counted down to −12 eV, or −17 for Ho 5d, In 5s and In 5p. A shell may have gaps between its marks, so its centre is a mean and needn't be a level. Weight in a distant band can pull a mark far out, and the centre too.", "Densities of states are of both spins, and are converged to about 5%, except beside narrow peaks and in dips. Those at the Fermi level are averaged over about 0.1 eV, so beside a steep edge they take in its tail.", "The rest of the states lies in shells that aren't named, such as most elements' outer s, or in no orbital, as between the atoms. Most metals' empty p shells aren't projected on, so their neighbours' counts and shares take in part of that weight.", "The d shell of Ho is wide enough to take in part of the neighbours' states, so its weight in the filled states and at the Fermi level can be too high.", "These states are calculated without spin–orbit coupling, which would split In 5p.", "The remaining notes are on the crystal's structure and ground state.", "Ho is calculated as trivalent, with its 4f electrons held in the core, so their moment and levels are left out. Its PAW file is pslibrary's, regenerated with an added f projector that was set by agreement with VASP."], "caution": "The crystal's structure or ground state is in some doubt; see the notes after the results.", "structure": {"cell": {"a": 7.39, "c": 3.729}, "sites": [["Ho", "3f", 0.4109, 0, 0], ["Ni", "1a", 0, 0, 0], ["Ni", "2d", "1/3", "2/3", 0.5], ["In", "3g", 0.7454, 0, 0.5]], "relaxed_in": "r²SCAN", "starting_structure": "a calculated one from the Materials Project"}, "values": {"filled_shells": {"Ho 5d": {"electrons_per_atom": 2.2, "centre_eV": -2.15, "lower_mark_eV": -5.4, "upper_mark_eV": -0.3}, "Ni 3d": {"electrons_per_atom": 8.9, "centre_eV": -1.64, "lower_mark_eV": -2.4, "upper_mark_eV": -1.0}, "In 5s": {"electrons_per_atom": 1.1, "centre_eV": -5.94, "lower_mark_eV": -8.1, "upper_mark_eV": -2.5}, "In 5p": {"electrons_per_atom": 2.3, "centre_eV": -2.53, "lower_mark_eV": -5.8, "upper_mark_eV": -0.4}}, "states_at_the_fermi_level_per_eV_per_atom": 0.87, "mean_states_per_eV_per_atom_in_ranges_from_the_fermi_level": {"−1.5 to 0 eV": 1.08, "−0.3 to 0 eV": 0.79, "0 to 0.3 eV": 0.63, "0 to 1.5 eV": 0.43}, "shares_at_the_fermi_level_percent": {"Ho 5d": 39, "In 5p": 30, "Ni 3d": 21, "In 5s": 1, "the rest": 9}, "states_at_the_fermi_level_per_eV_per_atom_of_its_element": {"Ho 5d": 1.01, "Ni 3d": 0.55, "In 5s": 0.029, "In 5p": 0.79}}, "ground_state": {"method": "r²SCAN", "program": "our DFT code", "energy_above_hull_meV_per_atom": 5, "magnetic_order_without_4f_moments": "none"}, "notes_on_the_results": {"notes": ["Within 1.5 eV of the Fermi level the density of states, per eV and atom and averaged over about 0.1 eV, is highest (3.86) at the lower end of that range. Within 1.5 eV of the Fermi level it is lowest (0.27) at +0.95 eV.", "The remaining notes are on the crystal's structure and ground state.", "Learned potentials relaxed some other structures of this formula and put them higher, and DFT didn't calculate them, so one may still be lower."]}, "run_times": {"this_property": ["Our DFT code, r²SCAN single point with density of states (9 atoms, 360 k-points, 2,178-point k-mesh for the density of states): 27 s on 16 vCPUs (AMD EPYC)."]}}